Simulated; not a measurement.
{"formula": "CsCrH3", "space_group": "P6_3/mmc", "property": "electric field gradients and quadrupole couplings", "method": {"name": "r²SCAN", "program": "dft", "known_error": "In our tests on 74 crystals, none a known magnet or with a U, 83 quadrupole couplings lay typically 10% from the measured ones, but small ones can be far off, and in four salts with nearly degenerate d orbitals Fe's Mössbauer splittings were mostly 1.6 to 3 times too large."}, "notes": ["The gradients are for atoms at rest. Vzz is the tensor's principal value of largest size. A coupling is the size of eQVzz/h, for the isotope's tabulated quadrupole moment Q (Stone, IAEA, INDC(NDS)-0833, 2021).", "The gradients are those of the magnetic state, whose order, uneven filling of the orbitals or slight distortion can give a site a gradient or an asymmetry that the structure's symmetry forbids. Where it makes a site's atoms differ, the largest is given. An NQR line leaves out the hyperfine field of that order, which would split it.", "Our tests had no ²H.", "The remaining notes are on the crystal's structure and ground state.", "A non-collinear magnetic order, of which none was calculated, may be lower.", "r²SCAN can give a metal moments that are too large, or that the real one lacks, and can choose the wrong order.", "r²SCAN puts the magnetic metals Cr, Fe and Co too low in energy beside many of their compounds, so this crystal's energy above the hull may be too high."], "caution": "Some of these results are doubtful; see the notes after them.", "values": {"sites": {"Cs": {"Vzz_1e21_V_per_m2": 7.19, "asymmetry": 0.02, "isotope": "133Cs", "quadrupole_coupling_size_MHz": 0.596, "highest_NQR_line_MHz": 0.128}, "Cr": {"Vzz_1e21_V_per_m2": -5.21, "asymmetry": 0.0, "Vzz_axis": "along c", "isotope": "53Cr", "quadrupole_coupling_size_MHz": 18.9, "highest_NQR_line_MHz": 9.45}, "H": {"Vzz_1e21_V_per_m2": -0.36, "asymmetry": 0.04, "isotope": "2H", "quadrupole_coupling_size_MHz": 0.025, "highest_NQR_line_MHz": 0.019}}}, "structure": {"cell": {"a": 6.326, "c": 5.309}, "sites": [["Cs", "2c", "1/3", "2/3", 0.25], ["Cr", "2a", 0, 0, 0], ["H", "6h", 0.8787, 0.7574, 0.25]], "relaxed_in": "r²SCAN", "starting_structure": "a calculated one, made by putting other elements into a structure from the Materials Project or the Crystallography Open Database and relaxing it with the learned potential PET-OMat"}, "ground_state": {"method": "r²SCAN", "program": "dft", "energy_above_hull_meV_per_atom": 18, "magnetic_order": "antiferromagnetic", "kind_of_order_is_decided_in_this_method": false}, "notes_on_the_results": {"notes": ["By Löwdin's projections, Cr's d orbitals hold 4.88 electrons, and dxy + dx²−y² − (dxz + dyz)/2 − dz² is −0.05, with z along the axis of Vzz. These counts move charge from anions to cations, so they compare only between sites with like neighbours, and to about 0.03 electron. A positive imbalance makes Vzz more positive, but uneven p orbitals, which aren't counted, often outweigh it.", "At Cs and H, a coarser mesh of k-points may change the gradient by up to a quarter, or by 0.04 × 10²¹ V/m² where it is small.", "The remaining notes are on the crystal's structure and ground state.", "The magnetic order is undecided, since the lowest states are too close to rank with confidence.", "The ground state's bands, in r²SCAN, touch or overlap only slightly, and that functional can close a real gap."]}, "run_times": {"this_property": ["r²SCAN single point with electric field gradients, 2 runs (20 atoms, spin-polarised): 18 s (504 k-points) and 29 s (252 k-points) on 16 vCPUs.", "r²SCAN single point (20 atoms, 252 k-points, spin-polarised): 34 s on 16 vCPUs (Intel Xeon).", "Together these used 22 vCPU-minutes."]}}